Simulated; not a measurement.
{"formula": "Sc5CoAl4", "space_group": "P4/mmm", "property": "magnetic ground state among collinear orders", "method": {"name": "r²SCAN", "program": "dft", "known_error": "On metals of V to Ni other than oxides and halides in our tests, it told rightly whether a magnet has a net moment or is an antiferromagnet in 82 of 96, made strong magnets' net moments 14% too large on average, and gave moments to 13 of 22 that have no magnetic order. Its competing phases and elements may have used any of our builds. Put on one zero, their energies agreed within 0.13 meV per atom in nine of ten, but about one magnetic run in fifty ended in another state."}, "notes": ["The moments are spins alone, and a site's is that within a sphere whose radius is about 0.4 of its atom's shortest bond.", "A label such as Sc2 counts that element's sites, in the structure's order.", "The polarisation is averaged over about 0.1 eV.", "Moments that are too large can reverse the polarisation's sign, as they do in iron.", "r²SCAN puts the magnetic metals Cr, Fe and Co too low in energy beside many of their compounds, so one that has been made can seem unstable, most of all where that element is among its competing phases.", "In our tests r²SCAN made most magnetic metals' net moments too large, a few by over half. A weak moment can be several times too large, and even a large one may not be real."], "caution": "Some of these results are doubtful; see the notes after them.", "structure": {"cell": {"a": 3.279, "c": 17.245}, "sites": [["Sc", "1a", 0, 0, 0], ["Sc", "2g", 0, 0, 0.207], ["Sc", "2g", 0, 0, 0.4135], ["Co", "1d", 0.5, 0.5, 0.5], ["Al", "2h", 0.5, 0.5, 0.1036], ["Al", "2h", 0.5, 0.5, 0.3103]], "relaxed_in": "r²SCAN", "starting_structure": "a calculated one from the Alexandria database"}, "values": {"magnetic_order": "ferromagnetic", "kind_of_order_is_decided_in_this_method": true, "net_moment_μB_per_formula_unit": 0.63, "magnetisation_T": 0.04, "site_moments_μB": {"Sc2": -0.05, "Sc3": -0.15, "Co": 1.47}, "spin_polarisation_at_fermi_level_percent": 18, "list_of_orders": [{"order": "parallel spins", "energy_meV_per_magnetic_atom": 0}, {"order": "spins opposed in none of the Co–Co pairs at 3.26 Å, none at 4.62 Å and all at 17.41 Å", "energy_meV_per_magnetic_atom": 2.2}, {"order": "spins opposed in 1/4 of the Co–Co pairs at 3.26 Å, half at 4.62 Å and none at 17.41 Å", "energy_meV_per_magnetic_atom": 83}, {"order": "spins opposed in half of the Co–Co pairs at 3.26 Å, all at 4.62 Å and all at 17.41 Å", "energy_meV_per_magnetic_atom": 123}, {"order": "spins opposed in all of the Co–Co pairs at 3.26 Å, none at 4.62 Å and none at 17.41 Å", "energy_meV_per_magnetic_atom": 203}]}, "ground_state": {"method": "r²SCAN", "program": "dft", "energy_above_hull_meV_per_atom": 3}, "notes_on_the_results": {"notes": ["By their coarse meshes of k-points, the list's energies can be several meV off.", "This is the lowest state found from nine collinear starts. The list's distances and energies, per Co, are from rougher runs with fewer k-points, on the structure relaxed from parallel spins. With the full k-points, and relaxed only where that promised a gain, the best other state lies 6.2 meV per Co higher. The list leaves out further states, from +128 up."]}}